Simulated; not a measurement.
{"formula": "Tl3Cu2PdF9", "space_group": "P-3m1", "property": "magnetic ground state among collinear orders", "method": {"name": "r²SCAN", "program": "dft", "known_error": "On oxides and halides that come out as metals without a U in our tests, it told rightly whether a magnet has a net moment or is an antiferromagnet in 25 of 44, and gave moments to 32 of 38 that have no magnetic order. Its competing phases and elements may have used any of our builds. Put on one zero, their energies agreed within 0.13 meV per atom in nine of ten, but about one magnetic run in fifty ended in another state."}, "notes": ["The moments are spins alone, and a site's is that within a sphere whose radius is about 0.4 of its atom's shortest bond.", "A label such as F1 counts that element's sites, in the structure's order.", "The values with spin–orbit coupling rest on a further run, with no atom moved and the spins started along c. All the others leave it out.", "The polarisation is averaged over about 0.1 eV, and is negative since it favours the spin of the negative moments.", "Without a U, r²SCAN can turn an insulating oxide or halide with moments into a metal.", "r²SCAN can give a metal moments that are too large, or that the real one lacks, and can choose the wrong order."], "caution": "Some of these results are doubtful; see the notes after them.", "values": {"magnetic_order": "ferrimagnetic", "kind_of_order_is_decided_in_this_method": true, "net_moment_μB_per_formula_unit": 0.0, "site_moments_μB": {"Cu": 0.67, "Pd": -1.24, "F1": 0.07}, "spin_polarisation_at_fermi_level_percent": -100, "whole_band_gap_of_the_insulating_spin_eV": 1.8, "with_spin_orbit": {"sizes_of_spin_moments_μB": {"Cu": 0.67, "Pd": 1.23}}, "without_it_on_the_same_k_points": {"sizes_of_spin_moments_μB": {"Cu": 0.67, "Pd": 1.24}}, "list_of_orders": [{"order": "the ground state's order (spins opposed in none of the Cu–Cu pairs at 4.05 Å and all of the Cu–Pd pairs at 4.22 Å)", "energy_meV_per_magnetic_atom": -89}, {"order": "spins opposed in 1/3 of the Cu–Cu pairs at 4.05 Å and 2/3 of the Cu–Pd pairs at 4.22 Å", "energy_meV_per_magnetic_atom": -44}, {"order": "spins opposed in 1/3 of the Cu–Cu pairs at 4.05 Å and 1/3 of the Cu–Pd pairs at 4.22 Å", "energy_meV_per_magnetic_atom": -42}, {"order": "spins opposed in all of the Cu–Cu pairs at 4.05 Å and all of the Cu–Pd pairs at 4.22 Å", "energy_meV_per_magnetic_atom": -10.8}, {"order": "parallel spins (0.8 μB on Cu)", "energy_meV_per_magnetic_atom": 0}]}, "structure": {"cell": {"a": 5.868, "c": 7.203}, "sites": [["Tl", "1a", 0, 0, 0], ["Tl", "2d", "1/3", "2/3", 0.3332], ["Cu", "2d", "1/3", "2/3", 0.8431], ["Pd", "1b", 0, 0, 0.5], ["F", "3e", 0.5, 0, 0], ["F", "6i", 0.1723, 0.8277, 0.6763]], "relaxed_in": "r²SCAN", "starting_structure": "a calculated one from the Alexandria database"}, "ground_state": {"method": "r²SCAN", "program": "dft", "energy_above_hull_meV_per_atom": 24}, "notes_on_the_results": {"notes": ["By their coarse meshes of k-points, the list's energies can be several meV off.", "Spins are parallel out to 4.07 Å, and opposed in all of the Cu–Pd pairs at 4.19 Å and in all at 5.82 Å. The pairs that F bridges at over 140° are Cu–F–Cu at 4.07 Å (180°), all parallel; and Cu–F–Pd at 4.19 Å (180°), all opposed.", "This is the lowest state found from ten collinear starts. The list's distances and energies, per Cu or Pd atom, are from rougher runs with fewer k-points, on the structure relaxed from parallel spins. With the two compared states relaxed and with the full k-points, this state lies 103 meV per Cu or Pd atom below parallel spins. The list leaves out further states, from −25 up.", "The Cu ions lie on a symmetry axis and, by a rough count from the net moment, may have their d level partly filled, and no run started from a Jahn–Teller distortion that alternates from ion to ion. So r²SCAN could have missed a gap that needs such a distortion, or an order of the orbitals or charges.", "The ground state's Fermi level lies about 0.6 eV above a gap of about 0.4 eV, with 2 electrons between them for every 15 atoms. It is a half-metal, with its gap in the spin of the positive moments."]}}